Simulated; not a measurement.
{"formula": "BaPuO4(OH)·H2O", "space_group": "P-1", "property": "band gap", "method": {"name": "HSE06, without phonons or spin–orbit coupling", "program": "dft", "known_error": "We have no test on such magnets, and in our tests on four magnetic dioxides of actinides HSE06 missed the measured gap by 0.3 eV on average."}, "notes": ["Spin–orbit coupling, which is left out, splits a partly filled f shell, and may change this gap markedly.", "Coordinates of k are in the reciprocal axes of the conventional cell.", "The remaining notes are on the crystal's structure and ground state.", "A partly filled 5f shell has several states in r²SCAN, and a calculation can end in one that is up to 0.1 eV per atom above the lowest, with another gap and another ranking of the magnetic orders.", "r²SCAN puts the filled 5f levels of plutonium too high and the empty ones too low, so the real gap may be much wider than r²SCAN's, as it was by 1.5 to 2 eV in our tests of three dioxides.", "r²SCAN can choose the wrong magnetic order, or give one to a crystal that really has none."], "caution": "The crystal's structure or ground state is in some doubt; see the notes after the results.", "structure": {"cell": {"a": 6.743, "b": 6.986, "c": 7.397, "alpha": 89.56, "beta": 65.64, "gamma": 66.13}, "sites": [["Ba", "2i", 0.2092, 0.46, 0.1672], ["Pu", "1a", 0, 0, 0], ["Pu", "1h", 0.5, 0.5, 0.5], ["O", "2i", 0.0766, 0.2316, 0.9803], ["O", "2i", 0.2115, 0.4922, 0.5392], ["O", "2i", 0.2483, 0.8409, 0.0701], ["O", "2i", 0.2926, 0.8651, 0.6598], ["O", "2i", 0.3198, 0.082, 0.3267], ["O", "2i", 0.4656, 0.4348, 0.7522], ["H", "2i", 0.2635, 0.9539, 0.5628], ["H", "2i", 0.3451, 0.9638, 0.2378], ["H", "2i", 0.4774, 0.0626, 0.3149]], "relaxed_in": "r²SCAN", "starting_structure": "a guess, made by putting other elements into another crystal's structure, and relaxing or resizing it with learned potentials"}, "values": {"band_gap_eV": 3.6, "gap_type": "direct", "valence_top_at": "zone-boundary point k = (0, 0.5, −0.5)", "conduction_bottom_at": "zone-boundary point k = (0, 0.5, −0.5)", "least_direct_gap_eV": 3.6, "band_gap_with_spin_orbit_eV": null}, "ground_state": {"method": "r²SCAN", "program": "dft", "energy_above_hull_meV_per_atom": 6, "band_gap_eV": 2.19, "band_gap_with_spin_orbit_eV": 1.66, "magnetic_order": "ferrimagnetic"}, "notes_on_the_results": {"notes": ["Both edges belong to the spin of the positive moments.", "HSE06 with spin–orbit coupling isn't set up here for magnets. The change that the coupling makes in r²SCAN would leave a gap of 3.08 eV, but what it does to this partly filled shell there needn't hold in HSE06.", "The remaining notes are on the crystal's structure and ground state.", "The ground state's moments on plutonium are the spins alone, without the orbital moments that spin–orbit coupling brings. The real moments on plutonium, and their order, may be quite different, or they may vanish.", "Its opposed Pu moments are equal, as in an antiferromagnet, and it counts as ferrimagnetic only because no symmetry relates their sites."]}, "run_times": {"this_property": ["HSE06 single point with band energies, 2 runs (22 atoms, 3×3×3 k-mesh, bands at 7 k-points, spin-polarised): 4.2 to 6.8 min each on 16 vCPUs (Intel Xeon).", "PBEsol+U single point, 2 runs (22 atoms, 12 k-points, spin-polarised): 22 to 25 s each on 4 vCPUs (Intel Xeon).", "PBEsol+U search for the lowest filling of the orbitals (22 atoms, 12 k-points, spin-polarised, light settings): 21 s on 4 vCPUs (Intel Xeon).", "Together these used 3.0 vCPU-hours."]}}